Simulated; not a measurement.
{"formula": "PrOs4P12", "space_group": "Im-3", "property": "optical response and colour of a metal", "method": {"name": "r²SCAN", "program": "our DFT code", "known_error": "In our tests on 21 metals, its reflectance near 633 nm missed the measured one by 4 percentage points in the median, but by 19 to 28 in copper, TiN and AuAl₂, and in an earlier test by 38 in VN."}, "notes": ["The spectrum is that of independent particles, without local fields or spin–orbit coupling. The free electrons' damping isn't calculated, but taken as 0.1 eV. The transitions between bands are smeared by 0.1 eV, and their lifetimes, which would smooth peaks and dips, are left out.", "A reflectance is a flat surface's at normal incidence, and the colour is that of its mirror reflection in daylight. They and ε are means over polarisations. The film is free-standing and has that mean ε, and the sunlight is AM1.5G. The sphere is far smaller than the wavelength, and a value for a range is a mean over photon energy. The dip is the lowest clear local minimum from 390 to 750 nm, and its place is only rough.", "The 4f electrons of Pr are held in the core, so every transition from or to them is missing.", "The lowest plasmon is taken as the first energy at which ε₁ rises through zero with an ε₂ under 2, or under 5 if that zero is sharp. The strongest peak of energy loss can lie far higher. Over 8 eV ε₁ often grazes zero, so the plasmon can be many eV wide, and another zero could have counted. Its energy hasn't been tested against measurement.", "The remaining notes are on the crystal's structure and ground state.", "Pr is calculated as trivalent, with its 4f electrons held in the core, so their moment and levels are left out. Its PAW file is pslibrary's, regenerated with an added f projector that was set by agreement with VASP.", "The ground state's values with spin–orbit coupling are our DFT code's without it, plus the changes that VASP finds in r²SCAN, since our DFT code can't add it with our PAW files that hold 4f electrons in the core."], "values": {"unscreened_plasma_energy_of_free_electrons_eV": 1.68, "lowest_plasmon_eV": 20.25, "interband_onset_eV": null, "reflectance_percent": {"450 nm": 42, "550 nm": 41, "633 nm": 45, "650 nm": 46}, "permittivity_at_633_nm": {"ε1": 19, "ε2": 13}, "dip_in_reflectance": {"wavelength_nm": 520, "reflectance_percent": 40}, "interband_ε2": {"0.5 eV": 21, "0.75 eV": 9.6, "1 eV": 4.6, "1.25 eV": 4.3, "1.5 eV": 4.0, "2 eV": 13, "3 eV": 11, "5 eV": 20}, "colour_CIELAB": {"L*": 71, "a*": 3, "b*": 0, "C*": 3}, "sunlight_absorbed_by_an_opaque_piece_percent": 60, "daylight_through_a_10_nm_film_percent": 31, "absorption_of_a_small_sphere_in_water_um2_per_um3": {"400 to 700 nm": 6.0, "700 to 1350 nm": 1.7}, "mean_interband_ε2_from_800_to_2500_nm": 7.4}, "structure": {"cell": {"a": 8.105}, "sites": [["Pr", "2a", 0, 0, 0], ["Os", "8c", 0.25, 0.25, 0.25], ["P", "24g", 0, 0.1433, 0.3573]], "relaxed_in": "r²SCAN", "starting_structure": "a calculated one from the Materials Project"}, "ground_state": {"method": "r²SCAN", "program": "our DFT code", "energy_above_hull_meV_per_atom": 11, "magnetic_order_without_4f_moments": "none"}, "notes_on_the_results": {"notes": ["The mean ε₁ first rises through zero at 0.26 eV, but with an ε₂ of 27 that is too damped to count as a plasmon. The lowest zero that is sharp, or has little loss, is the plasmon at 20.25 eV.", "Up to 8 eV, the mean ε₂ of the transitions between bands has local peaks of 22 at 0.4 eV, 13 at 2.0 eV and 23 at 4.6 eV. It is already over 1 at 0.3 eV, the lowest energy that is looked at, so no onset is given. A clear window, in which it stays under 1 just above the plasmon, is looked for only where the plasmon lies under 5 eV.", "Between 0.5 and 5 eV, a small sphere of it in water absorbs with its most prominent peak at 0.76 eV, where its cross-section for each volume is 3.8 μm² per μm³ and ε is 7.3 + 9.9i. By 5 eV that cross-section has risen further, to 25. The sphere's plasmon needs ε₁ near −3.5 and a small ε₂."]}, "run_times": {"this_property": ["Our DFT code, r²SCAN single point with independent-particle optics (17 atoms, 6×6×6 k-mesh, 106 empty bands): 12 min on 4 vCPUs (AMD EPYC)."]}}